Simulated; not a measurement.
{"formula": "PrY3S6", "space_group": "P2_1/m", "property": "relaxed structure and formation energy", "method": {"name": "r²SCAN", "program": "our DFT code", "known_error": "On compounds of trivalent lanthanides with 4f in the core in our tests, it missed measured volumes by 1.5% and five formation enthalpies by 0.1 eV per atom on average. Its competing phases and elements may have used any of our builds. Put on one zero, their energies agreed within 0.13 meV per atom in nine of ten, but about one magnetic run in fifty ended in another state."}, "notes": ["A learned potential took the relaxation's first steps, and DFT finished it. No distortion of lower symmetry was looked for, except any that an order of spins or orbitals brings, so the crystal may be unstable against one.", "The hull is built from a list of measured and predicted phases of these elements, in the same method. Most of those were relaxed by a learned potential and then loosely by DFT, which in a few left the potential's cell as it was.", "A label such as Y1 counts that element's sites, in the structure's order.", "The formation energy is relative to double hcp Pr, hcp Y (ferromagnetic in r²SCAN, unlike the real metal; the moments lower that metal by about 40 meV per Y atom) and orthorhombic S₈.", "Our list of phases has no other structure of this formula, so none was compared.", "Pr is calculated as trivalent, with its 4f electrons held in the core, so their moment and levels are left out. Its PAW file is pslibrary's, regenerated with an added f projector that was set by agreement with VASP.", "Holding 4f in the core leaves false steps in formation energy from one lanthanide to the next. The energy above the hull mostly cancels these steps. A frozen 4f shell overstates the lanthanides' contraction. In our r²SCAN tests against measured cells, insulators' volumes were typically 2% too large with Pr or Nd and 1 to 2% too small with Dy to Tm, against 0.5% too large with Y, La or Lu.", "The gap in r²SCAN is typically 20 to 30% too narrow, by our tests."], "values": {"formation_energy_eV_per_atom": -2.416, "energy_above_hull_meV_per_atom": 0, "band_gap_eV": 1.37, "gap_is_direct": true, "least_direct_gap_eV": 1.37, "density_g_per_cm3": 4.16, "volume_Å3_per_atom": 23.93, "magnetic_order_without_4f_moments": "none", "dimensions_of_bonding": 3, "is_polar": false, "nearest_neighbours_Å": {"Y–S": 2.66, "Pr–S": 2.92}, "neighbours": {"Pr": "8 S at 2.92 to 3.06 Å", "Y1 and Y2": "6 S at 2.66 to 2.80 Å [YS₆ octahedron, angles 83 to 99°]", "Y3": "7 S at 2.70 to 2.93 Å", "S1": "3 Pr (2 at 2.92 and 1 at 2.97 Å) and 2 Y at 2.93 Å", "S2 and S3": "4 Y at 2.67 to 2.90 Å", "S4": "3 Y (2 at 2.78 and 1 at 2.87 Å) and 2 Pr at 3.05 Å", "S5": "3 Y (2 at 2.66 and 1 at 2.72 Å) and 1 Pr at 3.00 Å", "S6": "3 Y (1 at 2.73 and 2 at 2.80 Å) and 2 Pr at 3.06 Å"}, "shortest_distances_of_other_pairs_Å": {"Pr–Y": 3.98}, "lowest_mixture_of_other_formulas": [{"formula": "Y2S3", "space_group": "Ia-3", "share_of_atoms": 0.5, "formation_energy_eV_per_atom": -2.408, "structure_is_by_analogy": true}, {"formula": "PrYS3", "space_group": "Cmcm", "share_of_atoms": 0.5, "formation_energy_eV_per_atom": -2.401, "structure_is_by_analogy": true}], "energy_above_that_mixture_meV_per_atom": -11}, "structure": {"cell": {"a": 11.099, "b": 4.003, "c": 11.377, "beta": 108.72}, "sites": [["Pr", "2e", 0.0493, 0.25, 0.1947], ["Y", "2e", 0.1616, 0.25, 0.5867], ["Y", "2e", 0.441, 0.25, 0.3325], ["Y", "2e", 0.6803, 0.25, 0.0023], ["S", "2e", 0.118, 0.25, 0.963], ["S", "2e", 0.3951, 0.25, 0.5586], ["S", "2e", 0.4774, 0.25, 0.1114], ["S", "2e", 0.7349, 0.25, 0.7723], ["S", "2e", 0.8038, 0.25, 0.2515], ["S", "2e", 0.9181, 0.25, 0.5937]], "relaxed_in": "r²SCAN", "before_relaxation": {"source": "a calculated one from the Materials Project", "space_group": "P2_1/m", "cell": {"a": 11.095, "b": 4.001, "c": 11.372, "beta": 108.75}, "sites": [["Pr", "2e", 0.049, 0.25, 0.1945], ["Y", "2e", 0.1615, 0.25, 0.5868], ["Y", "2e", 0.4408, 0.25, 0.3328], ["Y", "2e", 0.6801, 0.25, 0.0019], ["S", "2e", 0.1181, 0.25, 0.9632], ["S", "2e", 0.395, 0.25, 0.5588], ["S", "2e", 0.4779, 0.25, 0.1119], ["S", "2e", 0.7351, 0.25, 0.7723], ["S", "2e", 0.8042, 0.25, 0.2512], ["S", "2e", 0.9179, 0.25, 0.5937]]}}, "notes_on_the_results": {"notes": ["Through its 8 S, Pr shares faces with 2 Pr and 1 Y, edges with 2 Pr and 6 Y, and corners with 6 Y. Through its 6 S, Y1 shares edges with 3 Pr and 4 Y, and corners with 2 Pr and 5 Y (Y–S–Y 118 to 129°). Through its 6 S, Y2 shares edges with 1 Pr and 6 Y, and corners with 2 Pr and 4 Y (Y–S–Y 118 to 141°). Through its 7 S, Y3 shares a face with 1 Pr, edges with 2 Pr and 6 Y, and corners with 2 Pr and 3 Y.", "The Y₂S₃ in the mixture lies 9 meV per atom below a measured form, which is in space group P2_1/m (COD 4030479).", "The relaxed crystal is itself among the listed phases, one from the Materials Project, and the Materials Project or the COD lists a sample in its space group.", "No moments survive from a start with parallel spins.", "The band gap is direct, at Γ."]}, "run_times": {"relaxation_and_ground_state": ["The learned potential PET-OMat, first guess at the structure, which DFT may not use (20 atoms): 12 s on 4 vCPUs (AMD EPYC).", "Our DFT code, r²SCAN single point (20 atoms, 24 k-points, spin-polarised): 27 s on 4 vCPUs (AMD EPYC).", "Our DFT code, r²SCAN single point (20 atoms, 84 k-points): 16 s on 16 vCPUs (AMD EPYC).", "Our DFT code, r²SCAN relaxation (20 atoms, 24 k-points, 6 steps): 12 s on 16 vCPUs (AMD EPYC).", "Our DFT code, r²SCAN single point with band energies (20 atoms, 20 k-points, bands at 57 k-points): 13 s on 16 vCPUs (AMD EPYC).", "Our DFT code, r²SCAN single point with band energies (20 atoms, 20 k-points, bands at 5 k-points): 16 s on 4 vCPUs (AMD EPYC).", "Together these used 15 vCPU-minutes."]}}